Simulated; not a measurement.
{"property": "binding energies and charge levels of a defect pair", "host": "bulk 2H-WSe₂", "formula": "WSe2", "space_group": "P6_3/mmc", "defect": "Re on a site of W next to a vacancy of W", "symbol": "Re_W–v_W", "method": "The defects' values and the gaps are calculated by DFT, and not measured. The main ones are the hybrid HSE06's, with r²SCAN's beside them where those were obtained. The program is the DFT code (and for some runs version 0.2.0), a plane-wave PAW code, at 420 eV, with one mean-value k-point in each supercell. In every functional the cell is held at the measured lattice, and the host's sites and the distances between them are r²SCAN's. At each charge r²SCAN relaxed many starts in the small cell (sites, bonds made or broken, spins and random moves), and the best of those in the main cell. HSE06 then relaxed the best few at the charges that might be stable, with further starts where a carrier might settle on one atom. Charged cells have Kumagai and Oba's correction (Phys. Rev. B 89, 195205), by our own code, with the static permittivity. Band edges are the perfect crystal's in the same functional, a hybrid's from a coarse mesh plus r²SCAN's change to a fine one, and they aren't shifted to the measured gap. As a check of the size, r²SCAN's lowest structures were relaxed again in the large cell. There is no spin–orbit coupling, dispersion term or vibrational energy. Each run's spin is collinear and fixed. Open shells with no net spin were tried only on dangling bonds in a covalent crystal, or where some moments had turned over by themselves. Holes on separate anions were mostly tried only with parallel spins, so their net spin is undecided.", "known_error": "Against 60 measured levels of pairs, most of them in Si and none a deep one in an oxide, this method's HSE06 missed by 0.09 eV on average and by at most 0.42, so close levels or spins may be in the wrong order, and 14 of the 60 came out metastable or at or beyond a band's edge. Against 18 measured binding energies HSE06 missed by 0.21 eV on average and by at most 0.74, nearly always binding too strongly. Other functionals' values weren't checked against measurements. Levels in wide-gap oxides and nitrides are probably less sure, since they move with the share of exact exchange. The large cell moved about 95% of r²SCAN's levels and bindings by 0.09 eV or less, though it tends to move a layered host's further. Searching 61 defects again, with three times the random moves, found a lower state in HSE06 for 5 of them, by 0.2 to 0.5 eV, and at 7 of 183 stable charges.", "definitions": "The two parts are nearest neighbours of their kinds of site, and an interstitial lies beside its partner or on an atom beside it. A binding energy is the separate parts' energy less the pair's, so it's positive where they attract. At a fixed charge the parts share it in the cheapest way that their counted states allow, which may leave a hole (h⁺) or an electron (e⁻) to the crystal. At a given Fermi level each has its own stable charge, and electrons come and go at that level. A neutral defect is the lowest of its neutral state and its charged ones with their carriers given to the crystal, at the band's edge or self-trapped. Each charge has the lowest sites, shape and spin that were found for it, so a level may join states on unlike sites. Levels are thermodynamic. Stable charges, structures and unlabelled values are HSE06's. A level at or just beyond an edge is of a localised state, and may lie inside the real gap, above all where HSE06's is too narrow. Another functional's values are for the same charges, from its own valence band, and may lie outside its own gap. They're left out where no such state was obtained in it, or its lowest isn't counted. A state isn't counted if a carrier has over 30% of its weight spread on the far half of the atoms, so shallow, hydrogen-like levels are missing, and such a donor or acceptor shows as charged across the gap. Nor is one in which the host breaks down at an extreme charge, by joining its anions with more holes than the parts bring or by further atoms leaving their sites, though most that have a milder charge's shape do count, as do most pairs with v_O at +2. Such states weren't searched in full. A state's energy is its cell's less the perfect cell's, with its electrons exchanged at the valence band's top and no reservoir for its atoms. Its nearest atoms are in Å from its middle. An atom's moment is the spin in its share of the cell, which can be a neighbour's dangling bond's. A small v is a vacancy.", "notes_with_values_in_HSE06_unless_they_name_another_method": ["Some of these results are doubtful; see the notes after them."], "band_gap_eV": {"HSE06": 1.45, "r2SCAN": 1.1}, "binding_energies": {"at_fixed_charge": [{"reaction": "Re_W(+1) + v_W(-1) → Re_W–v_W(0)", "binding_eV": {"HSE06": 0.6, "r2SCAN": 0.55, "r2SCAN_in_the_large_cell": 0.53}}, {"reaction": "Re_W(+1) + v_W(-2) → Re_W–v_W(-1)", "binding_eV": {"HSE06": 1.03, "r2SCAN": 0.96, "r2SCAN_in_the_large_cell": 0.88}}, {"reaction": "Re_W(0) + v_W(-2) → Re_W–v_W(-2)", "binding_eV": {"HSE06": 1.13, "r2SCAN": 1.09, "r2SCAN_in_the_large_cell": 1.06}}], "by_fermi_level_in_HSE06": [{"fermi_level": "the valence band's top", "reaction": "Re_W(+1) + v_W(0) + e⁻ → Re_W–v_W(0)", "binding_eV": {"HSE06": 0.13}}, {"fermi_level": "mid-gap", "reaction": "Re_W(+1) + v_W(-1) + e⁻ → Re_W–v_W(-1)", "binding_eV": {"HSE06": 0.83}}, {"fermi_level": "the conduction band's bottom", "reaction": "Re_W(-1) + v_W(-3) → Re_W–v_W(-2) + 2 e⁻", "binding_eV": {"HSE06": 1.03}}], "between_neutral_defects_in_HSE06": {"binding_eV": {"HSE06": 1.22}, "with_their_carriers_in_the_crystal": []}}, "stable_charges_in_HSE06": [0, -1, -2], "charge_transition_levels": [{"transition": "(0/-1)", "above_valence_band_eV": {"HSE06": 0.49, "r2SCAN": 0.32, "r2SCAN_in_the_large_cell": 0.34}, "below_conduction_band_in_HSE06_eV": 0.95}, {"transition": "(-1/-2)", "above_valence_band_eV": {"HSE06": 0.99, "r2SCAN": 0.78, "r2SCAN_in_the_large_cell": 0.75}, "below_conduction_band_in_HSE06_eV": 0.46}], "levels_at_or_just_beyond_an_edge_in_HSE06": [{"transition": "(+1/0)", "above_valence_band_eV": {"HSE06": -0.01, "r2SCAN": -0.19, "r2SCAN_in_the_large_cell": -0.15}, "below_conduction_band_in_HSE06_eV": 1.46}, {"transition": "(-2/-3)", "above_valence_band_eV": {"HSE06": 1.48, "r2SCAN": 1.26, "r2SCAN_in_the_large_cell": 1.14}, "below_conduction_band_in_HSE06_eV": -0.03}], "parts_alone": {"Re_W": {"stable_charges_in_HSE06": [1, 0, -1], "charge_transition_levels": [{"transition": "(+1/0)", "above_valence_band_eV": {"HSE06": 1.09, "r2SCAN": 0.91, "r2SCAN_in_the_large_cell": 0.94}, "below_conduction_band_in_HSE06_eV": 0.36}, {"transition": "(0/-1)", "above_valence_band_eV": {"HSE06": 1.41, "r2SCAN": 1.17, "r2SCAN_in_the_large_cell": 1.18}, "below_conduction_band_in_HSE06_eV": 0.04}]}, "v_W": {"stable_charges_in_HSE06": [0, -1, -2, -3], "charge_transition_levels": [{"transition": "(0/-1)", "above_valence_band_eV": {"HSE06": 0.46, "r2SCAN": 0.32, "r2SCAN_in_the_large_cell": 0.32}, "below_conduction_band_in_HSE06_eV": 0.99}, {"transition": "(-1/-2)", "above_valence_band_eV": {"HSE06": 0.92, "r2SCAN": 0.73, "r2SCAN_in_the_large_cell": 0.69}, "below_conduction_band_in_HSE06_eV": 0.52}, {"transition": "(-2/-3)", "above_valence_band_eV": {"HSE06": 1.39, "r2SCAN": 1.19, "r2SCAN_in_the_large_cell": 1.12}, "below_conduction_band_in_HSE06_eV": 0.05}], "levels_at_or_just_beyond_an_edge_in_HSE06": [{"transition": "(+1/0)", "above_valence_band_eV": {"HSE06": -0.01, "r2SCAN": -0.21, "r2SCAN_in_the_large_cell": -0.17}, "below_conduction_band_in_HSE06_eV": 1.45}]}}, "states": [{"method": "HSE06", "charge": 2, "stable_for_fermi_levels_eV": null, "net_spin_μB": 3, "structure": "One Re lies on a 6-fold site of W, with 6 Se at 2.48 to 2.50 Å. A 6-fold site of W is empty, 3.36 Å from the Re. Its largest moments, in μB, are 0.47 on Re, 0.40 on Se, 0.40 on Se, 0.37 on Se, 0.37 on Se and 0.37 on Se.", "energy_eV": {"HSE06": 9909.123}, "of_which_Kumagai_Oba_correction_eV": 0.1}, {"method": "HSE06", "charge": 1, "stable_for_fermi_levels_eV": null, "net_spin_μB": 2, "structure": "One Re lies on a 6-fold site of W, with 6 Se at 2.48 to 2.49 Å and 1 W at 3.19 Å. A 6-fold site of W is empty, 3.33 Å from the Re. Its largest moments, in μB, are 0.35 on Se, 0.35 on Se, 0.34 on Se, 0.34 on Se, 0.34 on Se and 0.33 on Se.", "energy_eV": {"HSE06": 9908.727}, "of_which_Kumagai_Oba_correction_eV": -0.074}, {"method": "HSE06", "charge": 0, "stable_for_fermi_levels_eV": [0.0, 0.49], "net_spin_μB": 1, "structure": "One Re lies on a 6-fold site of W, with 6 Se at 2.48 to 2.49 Å and 1 W at 3.19 Å. A 6-fold site of W is empty, 3.34 Å from the Re. Its largest moments, in μB, are 0.34 on Se, 0.33 on Se, 0.20 on Se, 0.20 on Se, -0.13 on W and -0.10 on W.", "energy_eV": {"HSE06": 9908.717}, "of_which_Kumagai_Oba_correction_eV": 0, "nearest_atoms": ["Re -1.67 -0.03 0.00", "Se 1.64 -1.79 1.57", "Se 1.64 -1.79 -1.57", "Se 0.05 0.87 1.57", "Se 0.05 0.87 -1.57", "Se -1.64 -1.86 1.67", "Se -1.64 -1.86 -1.67", "Se -3.26 0.97 1.65", "Se -3.26 0.97 -1.65", "Se 3.45 1.03 -1.65", "Se 3.45 1.03 1.66", "W -3.25 -2.79 0.00", "W -0.06 -2.80 0.00", "W -0.04 2.76 0.00", "W -4.91 0.04 0.00", "W 3.24 -2.87 0.00", "W -3.26 2.86 0.00", "W 3.44 2.88 0.00", "W 5.05 0.13 0.00"], "next_state_found": {"method": "HSE06", "higher_by_eV": {"HSE06": 0.09}, "net_spin_μB": 3, "structure": "One Re lies on a 6-fold site of W, with 6 Se at 2.48 to 2.50 Å and 1 W at 3.19 Å. A 6-fold site of W is empty, 3.39 Å from the Re. Its largest moments, in μB, are 0.54 on Re, 0.42 on Se, 0.41 on Se, 0.34 on W, 0.33 on W and 0.18 on Se."}}, {"method": "HSE06", "charge": -1, "stable_for_fermi_levels_eV": [0.49, 0.99], "net_spin_μB": 2, "structure": "One Re lies on a 6-fold site of W, with 6 Se at 2.48 to 2.49 Å and 1 W at 3.19 Å. A 6-fold site of W is empty, 3.38 Å from the Re. Its largest moments, in μB, are 0.43 on Se, 0.43 on Se, 0.40 on W and 0.25 on W.", "energy_eV": {"HSE06": 9909.21}, "of_which_Kumagai_Oba_correction_eV": 0.316, "nearest_atoms": ["Re -1.69 -0.01 0.00", "Se 1.70 -1.75 1.54", "Se 1.70 -1.75 -1.54", "Se -3.26 0.97 1.65", "Se -3.26 0.97 -1.65", "Se -1.60 -1.86 1.66", "Se -1.61 -1.86 -1.66", "Se -0.01 0.90 -1.59", "Se -0.01 0.91 1.59", "Se 3.44 0.97 -1.63", "Se 3.44 0.97 1.63", "W -3.22 -2.81 0.00", "W -4.90 0.03 0.00", "W -0.08 2.77 0.00", "W 0.00 -2.80 0.00", "W -3.26 2.87 0.00", "W 3.34 -2.86 0.00", "W 3.48 2.81 0.00", "W 5.08 0.02 0.00"], "next_state_found": {"method": "HSE06", "higher_by_eV": {"HSE06": 0.01}, "net_spin_μB": 0, "structure": "One Re lies on a 6-fold site of W, with 6 Se at 2.48 to 2.49 Å. A 6-fold site of W is empty, 3.32 Å from the Re."}}, {"method": "HSE06", "charge": -2, "stable_for_fermi_levels_eV": [0.99, 1.45], "net_spin_μB": 1, "structure": "One Re lies on a 6-fold site of W, with 6 Se at 2.48 to 2.49 Å and 1 W at 3.19 Å. A 6-fold site of W is empty, 3.36 Å from the Re. Its largest moments, in μB, are 0.46 on W, 0.17 on W and 0.14 on W.", "energy_eV": {"HSE06": 9910.202}, "of_which_Kumagai_Oba_correction_eV": 0.921, "nearest_atoms": ["Re -1.68 0.00 0.00", "Se -3.27 0.95 -1.65", "Se -3.26 0.95 1.65", "Se 1.69 -1.89 -1.62", "Se 0.00 0.92 1.59", "Se -0.02 0.92 -1.61", "Se -1.57 -1.86 -1.64", "Se -1.58 -1.86 1.64", "Se 1.69 -1.90 1.64", "Se 3.42 0.98 -1.63", "Se 3.42 0.98 1.63", "W -0.09 2.77 0.00", "W -3.22 -2.81 0.00", "W -4.90 0.02 0.00", "W -3.27 2.85 0.00", "W 0.03 -2.84 0.00", "W 3.29 -2.88 0.00", "W 3.47 2.82 0.00", "W 5.06 0.05 0.00"], "next_state_found": {"method": "HSE06", "higher_by_eV": {"HSE06": 0.15}, "net_spin_μB": 3, "structure": "One Re lies on a 6-fold site of W, with 6 Se at 2.47 to 2.50 Å and 1 W at 3.18 Å. A 6-fold site of W is empty, 3.38 Å from the Re. Its largest moments, in μB, are 0.45 on W, 0.35 on W, 0.34 on Se, 0.34 on Se, 0.30 on W and 0.26 on W."}}, {"method": "HSE06", "charge": -3, "stable_for_fermi_levels_eV": null, "net_spin_μB": 2, "structure": "One Re lies on a 6-fold site of W, with 6 Se at 2.47 to 2.50 Å. A 6-fold site of W is empty, 3.36 Å from the Re. Its largest moments, in μB, are 0.44 on W, 0.44 on W, 0.31 on W, 0.23 on W and 0.19 on W.", "energy_eV": {"HSE06": 9911.678}, "of_which_Kumagai_Oba_correction_eV": 1.716}, {"method": "HSE06", "charge": -4, "stable_for_fermi_levels_eV": null, "net_spin_μB": 1, "structure": "One Re lies on a 6-fold site of W, with 6 Se at 2.45 to 2.51 Å and 2 W at 3.14 Å. A 6-fold site of W is empty, 3.43 Å from the Re. Its largest moments, in μB, are 0.41 on W, 0.22 on W and 0.15 on W.", "energy_eV": {"HSE06": 9913.528}, "of_which_Kumagai_Oba_correction_eV": 2.75}, {"method": "HSE06", "charge": -5, "stable_for_fermi_levels_eV": null, "net_spin_μB": 0, "structure": "One Re lies on a 6-fold site of W, with 6 Se at 2.44 to 2.52 Å and 2 W at 3.13 Å. A 6-fold site of W is empty, 3.44 Å from the Re.", "energy_eV": {"HSE06": 9915.84}, "of_which_Kumagai_Oba_correction_eV": 3.939}], "search": {"charges_tried": [-5, -4, -3, -2, -1, 0, 1, 2, 3], "r2SCAN_relaxations_in_the_small_cell": 440, "r2SCAN_relaxations_in_the_main_cell": 52, "HSE06_relaxations": 19}, "host_crystal": {"lattice": "measured (Schutte et al., Journal of Solid State Chemistry, 1987, doi:10.1016/0022-4596(87)90057-0), with the atoms relaxed in r²SCAN", "primitive_cell_Å": ["3.2820 0.0000 0.0000", "-1.6410 2.8423 0.0000", "0.0000 0.0000 12.9600"], "atoms_Å": ["W 0.0000 1.8949 3.2400", "W 1.6410 0.9474 9.7200", "Se 0.0000 1.8949 8.0526", "Se 1.6410 0.9474 4.9074", "Se 1.6410 0.9474 1.5726", "Se 0.0000 1.8949 11.3874"], "static_permittivity_in_r2SCAN_xx_yy_zz": [14.7, 14.7, 6.8], "supercells": {"small": {"atoms": 72, "nearest_image_Å": 11.4}, "main": {"atoms": 120, "nearest_image_Å": 13.1, "matrix": [[0, -4, 0], [1, 0, 1], [-5, -3, 0]], "k_point": [0.23, 0.27, 0.25]}, "large": {"atoms": 240, "nearest_image_Å": 18.3}}}, "notes_on_the_results": {"notes_with_values_in_HSE06_unless_they_name_another_method": ["Re_W–v_W(+1) has another spin within 0.1 eV, so its spin is undecided.", "Re_W–v_W(0) has another spin within 0.1 eV, so its spin is undecided.", "Re_W–v_W(-1) has another spin within 0.1 eV, so its spin is undecided.", "Re_W–v_W(-3) has another spin within 0.1 eV, so its spin is undecided.", "HSE06's donor level of Re_W is probably too deep, since a review's effective-mass estimate (Krasheninnikov and others, Beilstein J. Nanotechnol. 17, 454) is 0.1 to 0.2 eV for the ionisation of such dopants in bulk crystals like MoS₂.", "v_W(+1) has another spin within 0.1 eV, so its spin is undecided.", "v_W(0) has another spin within 0.1 eV, so its spin is undecided.", "v_W(-1) has another spin within 0.1 eV, so its spin is undecided.", "v_W(-2) has another spin within 0.1 eV, so its spin is undecided.", "v_W(-3) has another spin within 0.1 eV, so its spin is undecided."]}, "run_times": ["search of many r²SCAN relaxations, four at a time, in the small cell, 14 runs (71 to 72 atoms): 1,356 to 5,593 s each on 16 vCPUs (AMD EPYC).", "r²SCAN relaxation, in the main cell, 53 runs: 88 to 840 s each on 8 vCPUs (AMD EPYC, Intel Xeon).", "HSE06 band edges, in the primitive cell (6 atoms): 15 s on 32 vCPUs (AMD EPYC).", "r²SCAN band edges, in the primitive cell, 2 runs (6 atoms): 6 to 10 s each on 32 vCPUs (AMD EPYC).", "HSE06 relaxation, in the main cell, 20 runs: 8 to 64 s each on one H100.", "r²SCAN relaxation, in the large cell, 6 runs: 6 to 15 s each on one H100."]}